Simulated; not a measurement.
{"formula": "TaFeP2", "space_group": "Pnma", "property": "plasma frequency and Fermi velocity", "method": {"name": "r²SCAN", "program": "The DFT code and BoltzTraP2 26.3.1", "known_error": "In our tests on 28 metals, its plasma frequencies missed the measured ones by 13% in the median and were mostly too high, most of all in the magnets Fe and FeSn, at 1.7 and 2.6 times the measured."}, "notes": ["BoltzTraP2 interpolated the bands from 175 irreducible k-points. The sums over the Fermi surface are at 300 K, without spin–orbit coupling. The plasma frequency is Drude's, unscreened. All electrons are taken to have one mean free path λ, which isn't calculated. Correlations that make electrons heavier are left out.", "These are the figures of the magnetic order that is given, and can change much with that order.", "The remaining notes are on the crystal's structure and ground state.", "r²SCAN puts the magnetic metals Cr, Fe and Co too low in energy beside many of their compounds, so one that has been made can seem unstable, most of all where that element is among its competing phases.", "r²SCAN can give a metal moments that are too large, or that the real one lacks, and can choose the wrong order."], "structure": {"cell": {"a": 5.493, "b": 3.29, "c": 12.27}, "sites": [["Ta", "4c", 0.0093, 0.25, 0.1701], ["Fe", "4c", 0.0134, 0.25, 0.4174], ["P", "4c", 0.1471, 0.25, 0.692], ["P", "4c", 0.1954, 0.25, 0.963]], "relaxed_in": "r²SCAN", "starting_structure": "a guess, made by putting other elements into another crystal's structure, and relaxing or resizing it with learned potentials"}, "values": {"plasma_frequency_eV": 2.48, "rms_fermi_velocity_1e5_m_per_s": 2.84, "resistivity_times_mean_free_path_1e-16_ohm_m2": 25.4, "lowest_plasma_frequency_eV": 1.89, "highest_plasma_frequency_eV": 2.77, "resistivity_times_mean_free_path_along_best_axis_1e-16_ohm_m2": 20.0, "resistivity_times_mean_free_path_along_worst_axis_1e-16_ohm_m2": 44.6, "spin_polarisation_of_current_percent": 8}, "ground_state": {"method": "r²SCAN", "program": "dft", "energy_above_hull_meV_per_atom": 93, "magnetic_order": "ferromagnetic"}, "notes_on_the_results": {"notes": ["The plasma frequency is 2.77 eV along b, 2.69 along a and 1.89 along c, with a root mean square of 2.48.", "The resistivity times λ is 20.0 × 10⁻¹⁶ Ω m² along a, 22.0 along b and 44.6 along c, with a harmonic mean of 25.4.", "The mean plasma frequency is 1.82 eV for the majority spin and 1.69 eV for the minority spin, which add in squares. In these sums the two spins have 0.13 and 0.28 states per eV and atom, with root-mean-square velocities of 3.74 and 2.33 × 10⁵ m/s. With one relaxation time, the current's spin polarisation is 8%, in favour of the majority spin."]}, "run_times": {"this_property": ["r²SCAN single point with band energies, 3 runs (16 atoms, 384 k-points, spin-polarised): from 39 s (bands at 175 k-points) to 71 s (bands at 72 k-points) on 16 vCPUs (Intel Xeon), summing to 2.7 min.", "BoltzTraP2, band interpolation and Boltzmann transport, 2 runs (16 atoms, 16 bands): 9 s (72 irreducible k-points) and 9 s (175 irreducible k-points) on 4 vCPUs (AMD EPYC).", "Together these used 45 vCPU-minutes."]}}